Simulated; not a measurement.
{"formula": "BiCuMo2O8", "space_group": "P1", "property": "large polarons", "method": {"name": "r²SCAN, by Fröhlich's model and Feynman's solution of it, from the band masses, the Born charges and the vibrations at Γ", "program": "dft", "known_error": "In our tests on six simple semiconductors and halides, the electrons' coupling lay within 20% of the value that follows from measurements in five (listed by Devreese, arXiv:cond-mat/0004497) and was half of it in CuCl (whose measured phonon we took from memory), and holes, edges of d or f bands and compounds of Pb, Bi or Po weren't tested."}, "notes": ["Spin–orbit coupling is left out. Where an edge is made of the levels of Bi, other than s levels, it can change that carrier's mass severalfold, and the other values change with the mass.", "Masses are in electron masses, at the polar phonons' energy from each band edge, and α is the Fröhlich coupling. The model leaves out short-range forces, which can trap a carrier whatever its α.", "Here k is in the reciprocal vectors of the cell that is given.", "The remaining notes are on the crystal's structure and ground state.", "r²SCAN binds monovalent Cu in oxides too weakly against divalent Cu and the metal, by about 0.1 eV for each Cu atom in our test against measurement. So it makes Cu₂O unstable against CuO and Cu, though the real one is stable.", "r²SCAN puts Cu's and Ag's filled d levels too high, so such a compound's gap is typically 0.8 to 1.5 eV too narrow, and can close."], "caution": "Some of these results are doubtful; see the notes after them.", "structure": {"cell": {"a": 4.985, "b": 6.056, "c": 6.143, "alpha": 110.06, "beta": 92.56, "gamma": 112.6}, "sites": [["Bi", "1a", 0, 0, 0], ["Cu", "1a", 0.4731, 0.9831, 0.4766], ["Mo", "1a", 0.2372, 0.4673, 0.6696], ["Mo", "1a", 0.7626, 0.5329, 0.3332], ["O", "1a", -0.0066, 0.2525, 0.7798], ["O", "1a", 0.0201, 0.753, 0.2311], ["O", "1a", 0.0374, 0.6939, 0.6668], ["O", "1a", 0.4496, 0.2918, 0.5222], ["O", "1a", 0.4982, 0.7246, 0.9261], ["O", "1a", 0.5091, 0.2792, 0.0737], ["O", "1a", 0.5495, 0.7091, 0.4764], ["O", "1a", 0.961, 0.3069, 0.3402]], "relaxed_in": "r²SCAN", "starting_structure": "a calculated one from the Alexandria database"}, "values": {"electron_frohlich_coupling": 2.63, "electron_polaron_binding_meV": 120, "electron_polaron_mass_m_e": 2.3, "hole_frohlich_coupling": 5.79, "hole_polaron_binding_meV": null, "hole_polaron_mass_m_e": null, "mean_longitudinal_polar_phonon_meV": 44}, "ground_state": {"method": "r²SCAN", "program": "dft", "energy_above_hull_meV_per_atom": 14, "magnetic_order": "none"}, "notes_on_the_results": {"notes": ["ε∞ is 7.38 and ε₀ is 56.6, and 1/ε∞ − 1/ε₀, as a mean over directions, is 0.117. The longitudinal polar modes that screen most lie between 16 and 104 meV. One mean stands for them only roughly.", "Electrons, at a point near k = (0.2, 0.45, −0.22): the conductivity mass is 1.3, and α uses ⟨√m⟩² = 1.4. Summed over the polar modes, α is 2.63, and with a mean phonon of 44 meV the length √(ħ/2mω) is 7.9 Å. The polaron is bound by 120 meV, and its mass is 2.3. With the band's anisotropy, the coupling is taken to add to the polaron's mass as α = 2.91 would in a round band. By direction and band, the masses run from about 0.84 to 3.2 or more, so one mass stands for them only roughly. Another valley at a point near k = (0.23, −0.23, 0.29), 0.07 eV further from the gap, is left out.", "Holes, at the zone-boundary point k = (0.5, −0.5, 0): the conductivity mass is 4.8, and α uses ⟨√m⟩² = 6.4. Summed over the polar modes, α is 5.79, and with a mean phonon of 44 meV the length √(ħ/2mω) is 3.7 Å. The polaron is bound by 283 meV, and its mass is 65. With the band's anisotropy, the coupling is taken to add to the polaron's mass as α = 6.93 would in a round band. By direction and band, the masses run from about 2.3 to 29 or more, so one mass stands for them only roughly. The polaron's binding and mass count as no value, since so strongly coupled a carrier may well trap itself and hop, which a large polaron's model doesn't describe.", "With so narrow a calculated gap, ε∞ and a light band's mass can be far off, and the polarons' values with them."]}, "run_times": {"this_property": ["r²SCAN DFPT Γ-point phonons, permittivity and Born charges with their ground state (12 atoms, 160 k-points, further k-points of its own for the field's response): 81 s on 16 vCPUs (AMD EPYC).", "r²SCAN DFPT Γ-point phonons with their ground state (12 atoms, 560 k-points): 4.4 min on 16 vCPUs (AMD EPYC).", "r²SCAN single point with band energies, 8 runs (12 atoms, 160 k-points): from 8 s (bands at 15 k-points) to 24 s (bands at 393 k-points) on 16 vCPUs, summing to 94 s.", "r²SCAN single point with band energies (12 atoms, 160 k-points, bands at 1 k-point): 38 s on 4 vCPUs (Intel Xeon).", "Together these used 2.0 vCPU-hours."]}}